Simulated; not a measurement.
{"formula": "Na2Sb(SO4)F3", "space_group": "Cmce", "property": "electric field gradients and quadrupole couplings", "method": {"name": "r²SCAN", "program": "dft", "known_error": "In our tests on 74 crystals, 83 quadrupole couplings of various elements lay typically 10% from the measured ones, and within 25% four times in five, though small ones can be far off."}, "notes": ["The gradients are for atoms at rest. Vzz is the tensor's principal value of largest size. A coupling is the size of eQVzz/h, for the isotope's tabulated quadrupole moment Q (Stone, IAEA, INDC(NDS)-0833, 2021). A site's number counts its element's sites in the structure's order.", "Spin–orbit coupling is left out, which can move the gradients at and beside Sb. In our tests it moved some heavy elements' by next to nothing, and Bi's in Bi₂Se₃ by over half.", "The remaining notes are on the crystal's structure and ground state.", "The gap in r²SCAN is typically 20 to 30% too narrow, by our tests."], "caution": "Some of these results are doubtful; see the notes after them.", "values": {"sites": {"Na1": {"Vzz_1e21_V_per_m2": 0.84, "asymmetry": 0.54, "isotope": "23Na", "quadrupole_coupling_size_MHz": 2.11, "highest_NQR_line_MHz": 1.1}, "Na2": {"Vzz_1e21_V_per_m2": 0.6, "asymmetry": 0.26, "isotope": "23Na", "quadrupole_coupling_size_MHz": 1.51, "highest_NQR_line_MHz": 0.762}, "Sb": {"Vzz_1e21_V_per_m2": -31.9, "asymmetry": 0.29, "Vzz_axis": "at 42° to its shortest bond (to F)", "isotope": "121Sb", "quadrupole_coupling_size_MHz": 419, "highest_NQR_line_MHz": 124}, "S": {"Vzz_1e21_V_per_m2": 1.09, "asymmetry": 0.84, "isotope": "33S", "quadrupole_coupling_size_MHz": 1.82, "highest_NQR_line_MHz": 1.01}, "O1": {"Vzz_1e21_V_per_m2": 13.3, "asymmetry": 0.26, "isotope": "17O", "quadrupole_coupling_size_MHz": 8.25, "highest_NQR_line_MHz": 2.44}, "O2": {"Vzz_1e21_V_per_m2": 13.3, "asymmetry": 0.07, "isotope": "17O", "quadrupole_coupling_size_MHz": 8.26, "highest_NQR_line_MHz": 2.48}, "F1": {"Vzz_1e21_V_per_m2": 11.6, "asymmetry": 0.14}, "F2": {"Vzz_1e21_V_per_m2": 10.6, "asymmetry": 0.0}}}, "structure": {"cell": {"a": 15.024, "b": 7.131, "c": 11.086}, "sites": [["Na", "8d", 0.1175, 0, 0], ["Na", "8e", 0.25, 0.2194, 0.25], ["Sb", "8f", 0, 0.1102, 0.3358], ["S", "8d", 0.3166, 0, 0], ["O", "16g", 0.1249, 0.165, 0.4764], ["O", "16g", 0.2398, 0.0346, 0.6065], ["F", "8f", 0, 0.1212, 0.8825], ["F", "16g", 0.0925, 0.1904, 0.2192]], "relaxed_in": "r²SCAN", "starting_structure": "a measured one from the Crystallography Open Database"}, "ground_state": {"method": "r²SCAN", "program": "dft", "energy_above_hull_meV_per_atom": 0, "magnetic_order": "none"}, "notes_on_the_results": {"notes": ["By Löwdin's projections, Sb's p orbital along the axis of Vzz holds 0.67 electrons, and the two across it 0.44 each on average. These counts move charge from anions to cations, so they compare only between sites with like neighbours, and to about 0.03 electron. In our tests such counts followed large changes of a gradient, but not always those of about 10%.", "Where the asymmetry is near 1, Vzz's sign and axis say little."]}, "run_times": {"this_property": ["r²SCAN single point with electric field gradients (44 atoms, 72 k-points): 15 s on 16 vCPUs (AMD EPYC).", "r²SCAN single point (44 atoms, 72 k-points): 13 s on 16 vCPUs (AMD EPYC).", "Together these used 7.5 vCPU-minutes."]}}